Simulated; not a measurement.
{"material": "AlN with In on 16.7% of the cation sites, stress-free", "wanted": "its permittivity, stiffness and piezoelectric constants", "series": ["AlN with 8 X on cation sites, in a cell of 48 formula units, stress-free: the element X changes", "AlN with n In on cation sites, in a cell of 48 formula units, stress-free: the number n changes", "Wurtzites with 8 In on cation sites, in a cell of 48 formula units, stress-free: the host changes", "AlN with 8 In on cation sites, in a cell of 48 formula units, stress-free: the dopants' arrangement changes"], "method": "Plane-wave PAW DFT in our DFT code, at 0 K, in a neutral periodic cell of 48 formula units, Al40In8N48, with a smooth cutoff centred at 570 eV (510 in HSE06). Structures were searched with the learned potential PET-MAD, and relaxed on the forces of r²SCAN+rVV10. The cations are in one fixed quasi-random arrangement. The cell's a and c are relaxed, and it keeps its hexagonal shape. Values in r²SCAN, PBEsol, LDA and HSE06 are each relaxed again in that functional, on its own lattice. Gaps are between the last filled and the first empty level on four k-points that include Γ, after a search for lower electronic states. Optical permittivities and Born charges are by perturbation theory, on k-points that our DFT code refines. The ions' harmonic response, the stiffness and the Berry phases are by finite differences on the k-point (¼, ¼, ¼), and in HSE06 on those four points.", "definitions": "Permittivities are relative and at fixed strain, stiffnesses are at fixed field, and piezoelectric constants are the proper ones. All are those of one domain, with no part from moving walls, hopping defects or a change of phase. Axis 3 is c, from a cation to the anion that it bonds along c, and the tensors are averaged about it. d33f = e33/C33 and e31f = e31 − e33·C13/C33 are a clamped film's, kt² = e33²/(e33² + ε₀·ε33·C33), and the sound speed is the longitudinal one at open circuit. The effective polar frequency is that at which one vibration with all the Born charges' strength would give the ions' part of the permittivity. The shifts are means along axis 3, for a field or a strain along it, and linearity is tested only there. Coordinations are Hoppe's effective ones.", "known_errors": ["Mean errors of r²SCAN+rVV10 against measurements at room temperature, with marks that were set beforehand: undoped wurtzites' stiffness, 5% on 15 values (mark 10%); undoped wurtzites' piezoelectric constants, 17% on 6 values (mark 20%); undoped wurtzites' static permittivity, 8% on 5 values (mark 15%); AlScN's stiffness, 5% on 14 values (mark 10%) and 8% on 6 changes with doping (mark 50%); AlScN's piezoelectric constants e, 10% on 11 values (mark 20%) and 22% on 2 changes with doping (mark 50%); AlScN's piezoelectric constants d, 13% on 7 values (mark 30%); d33 in wurtzite alloys other than AlScN, 57% on 4 values (mark 30%), which misses; their gain in d33, 37% on 6 changes with doping (mark 50%); AlN alloys' coupling, 36% on 7 values (mark 30%) and 65% on 2 changes with doping (mark 50%), which misses; AlN alloys' sound speed, 6% on 5 values (mark 7%) and 20% on 3 changes with doping (mark 50%); AlN alloys' static permittivity, 19% on 8 values (mark 20%); wurtzites' optical permittivity, 12% on 11 values (mark 10%) and 37% on 5 changes with doping (mark 50%), which misses.", "For AlN and its alloys alone, the sizes were off by these amounts: static permittivity −35 to +15% (9 values); constants e −13 to +24% (14 values); constants d −22 to +28% (9 values); coupling −4 to +94% (7 values); stiffness −16 to +14% (19 values); optical permittivity −6 to −3% (3 values).", "Most alloys' measured values are films' or resonators', and laboratories differ by up to about half, so that error may not all be the method's. Strained films, GaN's piezoelectric constants and hosts other than AlN, GaN and ZnO weren't checked against measurements.", "Against denser k-meshes, in three alloys, the semilocal permittivities, stiffnesses and e33 moved by 0.2% at most, and the shears' e by under 2%.", "In 8 polar cells VASP, along our DFT code's patterns of shifts, differed on average by 12.6% in the ions' part of ε33, 1.2% in e33 and 0.3% in C33.", "In 12 nitride alloys, the standard deviation between two or three quasi-random arrangements was 0 to 8% in e33, 1 to 12% in d33f and 0 to 5% in ε33."], "phases": {"wurtzite": {"static_permittivity_33": {"r²SCAN+rVV10": 9.78, "r²SCAN": 9.82, "PBEsol": 10.43, "LDA": 10.12, "HSE06": 9.69}, "static_permittivity_11": {"r²SCAN+rVV10": 8.4, "r²SCAN": 8.43, "PBEsol": 8.95, "LDA": 8.71, "HSE06": 8.31}, "optical_permittivity_33": {"r²SCAN+rVV10": 4.79, "r²SCAN": 4.77, "PBEsol": 5.23, "LDA": 5.1, "HSE06": 4.65}, "optical_permittivity_11": {"r²SCAN+rVV10": 4.58, "r²SCAN": 4.57, "PBEsol": 4.99, "LDA": 4.87, "HSE06": 4.46}, "e33_C_per_m2": {"r²SCAN+rVV10": 1.37, "r²SCAN": 1.32, "PBEsol": 1.4, "LDA": 1.45, "HSE06": 1.37}, "e31_C_per_m2": {"r²SCAN+rVV10": -0.6, "r²SCAN": -0.57, "PBEsol": -0.62, "LDA": -0.64, "HSE06": -0.59}, "e15_C_per_m2": {"r²SCAN+rVV10": -0.36, "r²SCAN": -0.34, "PBEsol": -0.38, "LDA": -0.4, "HSE06": -0.35}, "d33_pm_per_V": {"r²SCAN+rVV10": 5.1, "r²SCAN": 4.9, "PBEsol": 5.7, "LDA": 5.7, "HSE06": 5.1}, "d31_pm_per_V": {"r²SCAN+rVV10": -2.3, "r²SCAN": -2.2, "PBEsol": -2.6, "LDA": -2.6, "HSE06": -2.3}, "d15_pm_per_V": {"r²SCAN+rVV10": -3.4, "r²SCAN": -3.2, "PBEsol": -3.9, "LDA": -4.0, "HSE06": -3.4}, "d33f_pm_per_V": {"r²SCAN+rVV10": 3.8, "r²SCAN": 3.67, "PBEsol": 4.14, "LDA": 4.1, "HSE06": 3.79}, "e31f_C_per_m2": {"r²SCAN+rVV10": -1.0, "r²SCAN": -0.95, "PBEsol": -1.05, "LDA": -1.09, "HSE06": -0.99}, "thickness_coupling_kt2_percent": {"r²SCAN+rVV10": 5.7, "r²SCAN": 5.3, "PBEsol": 5.9, "LDA": 6.2, "HSE06": 5.7}, "C33_GPa": {"r²SCAN+rVV10": 361, "r²SCAN": 359, "PBEsol": 337, "LDA": 355, "HSE06": 360}, "C11_GPa": {"r²SCAN+rVV10": 365, "r²SCAN": 363, "PBEsol": 340, "LDA": 357, "HSE06": 366}, "C12_GPa": {"r²SCAN+rVV10": 135, "r²SCAN": 132, "PBEsol": 130, "LDA": 137, "HSE06": 135}, "C13_GPa": {"r²SCAN+rVV10": 106, "r²SCAN": 103, "PBEsol": 104, "LDA": 110, "HSE06": 107}, "C44_GPa": {"r²SCAN+rVV10": 104, "r²SCAN": 105, "PBEsol": 95, "LDA": 99, "HSE06": 105}, "sound_speed_along_c_km_per_s": {"r²SCAN+rVV10": 9.6, "r²SCAN": 9.58, "PBEsol": 9.32, "LDA": 9.46, "HSE06": 9.59}, "gap_eV": {"r²SCAN+rVV10": 3.42, "r²SCAN": 3.42, "PBEsol": 2.84, "LDA": 3.05, "HSE06": 4.22}, "lattice_constants_A": {"r²SCAN+rVV10": [3.172, 5.101], "r²SCAN": [3.177, 5.109], "PBEsol": [3.179, 5.113], "LDA": [3.153, 5.073], "HSE06": [3.173, 5.097]}, "what_explains_them_in_r²SCAN+rVV10": {"c_over_a": 1.608, "mean_u": 0.3806, "least_and_most_buckling_of_a_column_A": [0.4, 0.69], "volume_per_cation_site_A3": 22.22, "density_g_per_cm3": 4.156, "by_element": {"Al": {"coordination": 4.0, "bond_A": 1.9, "bader_charge_e": 2.5, "born_charge_11_33_e": [2.56, 2.69], "shift_against_N_pm_per_MV_per_cm": 0.21, "shift_against_N_pm_per_percent_of_strain": 0.81}, "In": {"coordination": 4.0, "bond_A": 2.115, "bader_charge_e": 1.55, "born_charge_11_33_e": [2.64, 2.88], "shift_against_N_pm_per_MV_per_cm": 0.29, "shift_against_N_pm_per_percent_of_strain": 1.66}, "N": {"coordination": 3.8, "bond_A": 1.918, "bader_charge_e": -2.34, "born_charge_11_33_e": [-2.57, -2.72]}}, "largest_shear_stress_that_the_held_shape_leaves_GPa": 0.3, "effective_polar_frequency_11_33_per_cm": [631, 583], "ions'_part_of_the_permittivity_33": {"linear": 4.99, "between fields of ±1 MV/cm": 4.99}, "with_the_ions_clamped": {"e33_C_per_m2": -0.52, "C33_GPa": 450}, "ions'_part_of_e33_C_per_m2": {"linear": 1.89, "between strains of ±0.5%": 1.89}}}}, "changes": {"from": "AlN, stress-free", "the wurtzite phase's static permittivity along c": {"r²SCAN+rVV10": 0.63, "r²SCAN": 0.65, "PBEsol": 0.64, "LDA": 0.59, "HSE06": 0.54, "methods_agree_on_the_sign": "yes"}, "the wurtzite phase's e33, in C/m²": {"r²SCAN+rVV10": -0.14, "r²SCAN": -0.14, "PBEsol": -0.19, "LDA": -0.19, "HSE06": -0.16, "methods_agree_on_the_sign": "yes"}, "the wurtzite phase's d33 with its plane clamped, in pm/V": {"r²SCAN+rVV10": -0.12, "r²SCAN": -0.14, "PBEsol": -0.34, "LDA": -0.33, "HSE06": -0.23, "methods_agree_on_the_sign": "yes"}, "the wurtzite phase's thickness coupling kt², in %": {"r²SCAN+rVV10": -1.1, "r²SCAN": -1.1, "PBEsol": -1.7, "LDA": -1.7, "HSE06": -1.4, "methods_agree_on_the_sign": "yes"}, "the wurtzite phase's C33, in GPa": {"r²SCAN+rVV10": -23, "r²SCAN": -25, "PBEsol": -17, "LDA": -16, "HSE06": -21, "methods_agree_on_the_sign": "yes"}}, "r²SCAN+rVV10_structure_of_the_wurtzite_phase": {"cell_A": [[9.516, 0.0, 0.0], [0.0, 10.988, 0.0], [0.0, 0.0, 10.202]], "fractional_positions": {"Al": "0.0019 0.0006 0.9991; 0.1641 0.2480 0.9989; 0.9993 0.1630 0.2479; 0.1620 0.4109 0.2464; 0.9955 0.0006 0.4992; 0.1602 0.2500 0.4983; 0.9986 0.1660 0.7488; 0.1593 0.4107 0.7542; 0.0034 0.5020 0.9957; 0.1613 0.7526 0.0015; 0.0022 0.6711 0.2489; 0.1611 0.9212 0.2455; 0.9973 0.5004 0.5048; 0.1569 0.7552 0.5003; 0.9973 0.6673 0.7498; 0.1595 0.9206 0.7541; 0.3298 0.9997 0.9996; 0.4995 0.2498 0.0040; 0.3305 0.1695 0.2452; 0.5026 0.4067 0.2472; 0.5042 0.2463 0.4948; 0.3304 0.1637 0.7528; 0.3295 0.4943 0.0071; 0.4994 0.7510 0.9977; 0.5009 0.9235 0.2520; 0.5073 0.7545 0.5071; 0.5016 0.9201 0.7510; 0.8345 0.2511 0.9947; 0.6691 0.1633 0.2537; 0.6728 0.9988 0.4999; 0.8343 0.2484 0.5043; 0.6685 0.1645 0.7452; 0.8379 0.4172 0.7508; 0.6665 0.5004 0.9970; 0.8399 0.7493 0.9958; 0.8390 0.9183 0.2532; 0.6726 0.4996 0.5073; 0.8360 0.7497 0.5048; 0.6738 0.6711 0.7512; 0.8380 0.9161 0.7459", "In": "0.3305 0.0018 0.4985; 0.5034 0.4080 0.7528; 0.3309 0.6694 0.2460; 0.3311 0.4960 0.4918; 0.3291 0.6724 0.7531; 0.6690 0.0005 0.9996; 0.8382 0.4138 0.2506; 0.6696 0.6709 0.2516", "N": "0.9986 0.0024 0.1866; 0.1616 0.2471 0.1860; 0.9969 0.1648 0.4383; 0.1435 0.4088 0.4312; 0.9990 0.0037 0.6870; 0.1646 0.2469 0.6889; 0.9995 0.1657 0.9366; 0.1650 0.4129 0.9414; 0.0165 0.5109 0.1810; 0.1508 0.7621 0.1844; 0.9979 0.6641 0.4389; 0.1474 0.9131 0.4305; 0.0017 0.5007 0.6928; 0.1462 0.7624 0.6857; 0.0025 0.6654 0.9357; 0.1651 0.9176 0.9414; 0.3315 0.0029 0.1918; 0.5030 0.2419 0.1907; 0.3306 0.1857 0.4306; 0.5217 0.4092 0.4354; 0.3295 0.9977 0.7068; 0.4981 0.2279 0.6795; 0.3331 0.1676 0.9421; 0.4976 0.4160 0.9588; 0.3327 0.4802 0.1947; 0.5017 0.7710 0.1779; 0.3332 0.6873 0.4570; 0.5164 0.9123 0.4369; 0.3162 0.4901 0.6969; 0.5167 0.7592 0.6910; 0.3298 0.6635 0.9646; 0.4846 0.9111 0.9340; 0.6706 0.9994 0.2076; 0.8333 0.2327 0.1810; 0.6713 0.1647 0.4415; 0.8344 0.4149 0.4591; 0.6707 0.9990 0.6910; 0.8339 0.2504 0.6916; 0.6650 0.1835 0.9301; 0.8360 0.4185 0.9406; 0.6532 0.4930 0.1789; 0.8499 0.7598 0.1819; 0.6690 0.6652 0.4593; 0.8351 0.9137 0.4422; 0.6818 0.5078 0.6922; 0.8365 0.7514 0.6908; 0.6684 0.6682 0.9405; 0.8507 0.9097 0.9308"}}, "run_times": ["one phase's search with PET-MAD, and its r²SCAN+rVV10 relaxations in our DFT code (96 atoms): 136 s on 4 vCPUs (AMD EPYC).", "one phase's search with PET-MAD, and its r²SCAN+rVV10 relaxations in our DFT code (96 atoms): 100 s on 8 vCPUs (AMD EPYC).", "r²SCAN+rVV10 relaxations and responses to fields and strains, for 1 phase, in our DFT code (96 atoms): 59 s on one H100.", "the phases relaxed again in r²SCAN, in our DFT code, with steps from PET-MAD (96 atoms): 39 s on 4 vCPUs (AMD EPYC).", "r²SCAN relaxations and responses to fields and strains, for 1 phase, in our DFT code (96 atoms): 40 s on one H100.", "the phases relaxed again in PBEsol, in our DFT code, with steps from PET-MAD (96 atoms): 31 s on 4 vCPUs (AMD EPYC).", "PBEsol relaxations and responses to fields and strains, for 1 phase, in our DFT code (96 atoms): 35 s on one H100.", "the phases relaxed again in LDA, in our DFT code, with steps from PET-MAD (96 atoms): 46 s on 4 vCPUs (AMD EPYC).", "LDA relaxations and responses to fields and strains, for 1 phase, in our DFT code (96 atoms): 35 s on one H100.", "HSE06 relaxations and responses to fields and strains, for 1 phase, in our DFT code (96 atoms): 127 s on one H100."]}